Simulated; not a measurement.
{"formula": "In2O3", "space_group": "Ia-3", "property": "relaxed structure and ground state", "method": {"name": "BEEF-vdW", "program": "VASP 6.6.1", "in_general": "The crystal is relaxed with density functional theory in VASP, a plane-wave PAW code, using BEEF-vdW, a nonlocal van der Waals functional that was trained on molecules, solids and surfaces, with spin. DFT starts from a learned potential's guess (PET-MAD or PET-OMat) where that lies near the starting structure, and from the starting structure too where the guess goes far. A few collinear magnetic orders are tried wherever a moment survives, and the relaxation keeps the starting symmetry unless such an order lowers it. All this is at 0 K, for perfectly ordered crystals, without zero-point energy, spin–orbit coupling or a Hubbard U. VASP gives the energies, forces and stresses, and our own optimiser moves the atoms and the cell, with the stress corrected for the finite cutoff."}, "structure": {"cell": {"a": 10.322}, "sites": [["In", "8a", 0, 0, 0], ["In", "24d", 0.2833, 0, 0.25], ["O", "48e", 0.0956, 0.1398, 0.6323]], "relaxed_in": "BEEF-vdW", "starting_structure": "a measured one from the Crystallography Open Database", "before_relaxation": {"space_group": "Ia-3", "cell": {"a": 10.117}, "sites": [["In", "8a", 0, 0, 0], ["In", "24d", 0.2837, 0, 0.25], ["O", "48e", 0.0942, 0.1412, 0.6296]]}}, "values": {"volume_Å3_per_atom": 13.75, "density_g_per_cm3": 6.71, "formation_energy_eV_per_atom": -1.578, "band_gap_eV": 0.96, "least_direct_gap_eV": 0.96, "magnetic_order": "none"}, "measured": ["Measured at an unlisted temperature: a = 10.117 Å (Marezio, Acta Crystallographica, 1966; COD 2310009). The relaxed volume is 6.2% larger. In the measured cell, the relaxed fractional coordinates put every atom within 0.04 Å of its measured place."], "notes_on_the_results": {"notes": ["Relaxed In₂O₃: space group Ia-3, 40 atoms in the primitive cell, 13.75 Å³ per atom, 6.71 g/cm³", "Neighbours: In1 has 6 O at 2.22 Å [InO₆ octahedron, angles 81 to 99°]. In2 has 6 O (2 at 2.17, 2 at 2.24 and 2 at 2.26 Å). O has 4 In at 2.17 to 2.26 Å. The shortest In–In distance is 3.42 Å.", "Formation energy: −1.578 eV per atom, from tetragonal In (space group I4/mmm) and O₂ molecules.", "Magnetism: no moments survive from a start with parallel spins.", "Band gap (BEEF-vdW): 0.96 eV, direct, at Γ. The valence bands are as high at a point near k = (0.21, 0.06, 0), to within 0.01 eV. Here k is in the reciprocal axes of the conventional cell."]}, "run_times": {"this_calculation": ["The learned potential PET-MAD, first guess at the structure, which DFT may not use (40 atoms): 16 s on 4 vCPUs (Intel Xeon).", "VASP, BEEF-vdW single point, 2 runs (40 atoms): 3.0 min (2×2×2 k-mesh, spin-polarised, light settings) and 4.3 min (32 k-points) on 32 vCPUs (Intel Xeon).", "The learned potential PET-OMat, finite-difference Hessian to precondition DFT's relaxation (40 atoms): 10 s on 4 vCPUs (AMD EPYC).", "VASP, BEEF-vdW relaxation (40 atoms, 3×3×3 k-mesh, 3 steps): 4.5 min on 32 vCPUs (Intel Xeon).", "VASP, BEEF-vdW single point with band energies (40 atoms, 32 k-points, bands at 56 k-points): 21 min on 32 vCPUs (Intel Xeon).", "Together these used 18 vCPU-hours."]}}